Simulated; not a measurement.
{"material": "amorphous SiO₂/largely crystalline HfO₂ with an oxide layer of Cs, at 3.6×10¹⁴ cations/cm²", "family": "thinner and thicker dipole layers between amorphous silica and largely crystalline hafnia", "design": {"dopant": "Cs", "codopant": null, "share": 50, "cations": 4}, "added_cations_1e14_per_cm2": {"Cs": 3.63}, "method": "Learned potentials made this structure. NEP89 quenched the two films, and PET-MAD relaxed them, and then, with every mass set to 25 u, melted the middle of the stack at 5000 K, held it at 3200 K for 4.5 ps, cooled it to 1400 K in 9 ps and then to 100 K, and relaxed it. r²SCAN at 500 eV (PAW, Γ point, dipole correction) then relaxed it for up to 12 steps, towards 0.12 eV/Å. Atoms tagged 0 stayed where the potentials put them, and those tagged 2 moved as one body. The undoped stacks' and crystalline oxides' values were calculated beforehand in the DFT code, with the same PAW files. A threshold shift is the vacuum step of a blank, which is the same stack with a layer of HfO₂, less this stack's. The blank's layer has as many cations as this one. What HSE06 adds to the blank is taken from a blank with eight. No cell was tested for whether bonds still join the silica to the hafnia.", "check_against_measurements": "At this dose the method failed its check. With La, Al and Y, mean shifts from the blank were 0.165 V off, where predicting no shift gives 0.166, though the three came out in the measured order. From the stack with no layer, which wasn't the check's zero, they were 0.05 V off. The measured values were interpolated or scaled from other doses, and the other elements and quantities are unchecked at this one. No measured shift was compared for Cs.", "limits": "There is no silicon channel, gate metal or fixed charge, and the layer was put at the interface by hand. The potentials have no explicit long-range electrostatics. PET-MAD's energies favour large dipoles more than r²SCAN's do, so it probably exaggerates differences between layers. The slab's free faces can set its gap. The melt's height is fixed by an assumed volume for each oxide, which the added thickness mostly repeats.", "note": "This is one small glass. Its step scatters from glass to glass by 0.6 to 1.2 V, depending on the layer, so only the mean of many is a prediction. A state's shares are as the DFT code divides it among the atoms, and another division would give other shares.", "zero_of_the_shifts": "The blank only adds HfO₂ to HfO₂, which should shift nothing, yet its vacuum step lies 0.21 ± 0.05 V from that of the stack with no layer, for an unknown cause. So the zero of these shifts is unsure by about that much, and those from the blank were mostly more negative than the measured ones.", "threshold_shift_of_all_cells_V": {"mean": -1.535, "standard_error": 0.116, "cells": 126, "mean_from_the_stack_with_no_layer": -1.317}, "r2SCAN": {"vacuum_step_hafnia_less_silica_eV": -0.586, "slab_gap_eV": 3.038, "highest_filled_state_shares": {"O": 0.94, "Si": 0.0, "Hf": 0.06, "Cs": 0.0}, "lowest_empty_state_shares": {"O": 0.45, "Si": 0.0, "Hf": 0.55, "Cs": 0.0}, "threshold_shift_V": -1.405, "largest_force_left_eV_per_angstrom": 0.072, "dopants": {"Cs": {"effective_coordination_number": 5.84, "oxygen_bond_angstrom": 3.141, "share_of_its_oxygens_on_Si": 0.5, "share_of_its_oxygens_on_Hf": 0.62}}, "Si_O_Si_bridges": 46, "oxygens_on_one_Si": 4, "O_O_bonds": 0}, "structure_from_the_learned_potentials": {"cell_angstrom": [10.5, 10.5, 29.0], "elements": "O O O Si O O O Si Si Si O O O O Si O O O O O O O O O O Si Si O O O Si Si O Si O O Si O O O Si Si Si O Si O O Si O O O O O O O O Si O Si O O Si Si O Si O Si Si O Si O O O Hf O O Hf O O Hf O O O Hf O O Hf Hf Hf O O Hf Hf O O O Hf Hf O O O O O O O Hf O Hf Hf Hf O O O O O O O Hf O O Hf O O Hf O Hf O O O Hf Hf O Hf O O O O O O O O Hf Hf O O Cs Cs O Cs Cs", "tags": "100111011010110110000010100110101110001000001010011100100010110000110111221221111112122221112211212222122111121212221111221121111111212112222121111111", "positions_angstrom": [[8.257, 10.316, 12.141], [8.244, 7.063, 5.337], [1.873, 1.411, 7.156], [2.107, 4.612, 11.008], [1.687, 7.066, 14.451], [2.332, 6.024, 10.233], [1.326, 9.439, 7.425], [7.021, 6.371, 10.873], [10.158, 2.879, 9.758], [7.905, 9.722, 8.632], [7.558, 2.42, 12.208], [9.821, 8.393, 6.615], [7.991, 7.622, 11.36], [1.92, 5.267, 12.509], [4.308, 3.884, 6.545], [1.553, 0.094, 12.124], [5.35, 3.576, 13.051], [9.495, 9.501, 8.962], [7.973, 9.884, 5.421], [5.726, 4.216, 5.822], [7.394, 2.097, 5.689], [3.8, 10.243, 7.65], [9.888, 1.452, 13.175], [7.485, 3.846, 7.738], [7.367, 5.981, 9.359], [7.238, 3.66, 6.126], [0.405, 1.994, 6.905], [0.968, 3.555, 10.49], [7.174, 5.063, 11.805], [1.698, 5.361, 7.892], [4.809, 8.003, 11.995], [2.68, 9.256, 8.273], [5.854, 3.256, 10.326], [2.226, 9.351, 11.354], [9.534, 1.686, 10.64], [7.784, 0.582, 7.751], [1.443, 4.853, 6.361], [3.001, 4.612, 5.851], [3.472, 3.827, 10.74], [8.394, 4.509, 5.347], [8.338, 4.94, 8.596], [3.43, 1.327, 7.546], [1.965, 6.646, 8.831], [0.536, 7.417, 8.888], [7.383, 9.131, 11.487], [4.382, 4.26, 8.149], [9.205, 4.179, 9.698], [0.031, 8.687, 8.018], [7.431, 8.528, 7.594], [2.149, 9.627, 9.773], [3.846, 9.225, 11.544], [6.099, 8.909, 12.511], [0.649, 3.451, 6.268], [0.347, 5.81, 5.558], [7.022, 9.676, 9.988], [4.195, 2.248, 6.458], [9.213, 5.822, 5.873], [9.158, 5.789, 7.5], [6.392, 3.59, 11.891], [9.852, 1.128, 6.025], [3.888, 7.091, 12.981], [0.766, 0.594, 13.48], [8.248, 0.815, 6.198], [3.086, 7.684, 8.212], [8.273, 8.459, 6.178], [10.147, 2.132, 8.301], [2.225, 6.845, 12.973], [4.428, 3.328, 9.53], [3.798, 1.894, 9.018], [8.768, 1.379, 12.015], [1.613, 7.964, 11.935], [5.493, 6.993, 10.92], [9.281, 1.024, 21.387], [5.358, 9.861, 22.088], [7.149, 9.458, 17.849], [4.084, 2.718, 23.286], [5.557, 6.181, 21.776], [4.876, 7.937, 17.774], [9.652, 7.762, 20.962], [4.682, 4.268, 19.248], [3.536, 9.641, 19.354], [3.079, 5.373, 18.447], [0.386, 9.885, 14.464], [2.977, 7.744, 23.032], [8.406, 6.908, 18.455], [1.189, 4.394, 21.593], [5.451, 2.648, 21.745], [7.911, 0.981, 22.924], [0.52, 6.39, 21.575], [10.423, 9.614, 17.274], [5.226, 0.679, 17.46], [10.188, 7.974, 18.538], [2.737, 4.397, 22.895], [3.538, 9.698, 23.481], [9.053, 3.962, 21.064], [1.269, 6.88, 19.682], [0.119, 2.592, 21.852], [2.554, 0.908, 19.671], [6.156, 8.129, 22.577], [7.006, 5.969, 23.273], [3.943, 4.301, 21.25], [6.472, 4.367, 21.368], [2.914, 9.781, 15.549], [8.871, 9.502, 22.886], [1.283, 8.339, 22.123], [1.432, 4.097, 18.617], [8.148, 1.569, 18.574], [3.871, 9.738, 17.282], [8.188, 5.057, 19.412], [8.132, 7.603, 22.447], [5.048, 6.296, 19.73], [9.28, 2.651, 23.405], [9.164, 9.629, 19.553], [1.606, 2.727, 23.458], [1.708, 6.152, 23.336], [1.261, 0.735, 21.917], [0.996, 10.142, 19.659], [6.623, 7.928, 18.878], [1.726, 1.698, 14.182], [0.643, 2.234, 19.629], [10.368, 9.831, 21.324], [4.011, 7.771, 21.374], [3.022, 2.921, 19.203], [9.937, 0.747, 18.531], [6.295, 0.038, 23.663], [6.518, 0.61, 19.002], [7.362, 6.702, 20.719], [9.993, 4.691, 18.622], [6.58, 4.57, 18.406], [3.297, 7.417, 19.177], [1.521, 1.72, 16.17], [1.709, 3.589, 16.731], [8.043, 4.295, 22.771], [6.125, 9.345, 20.197], [6.574, 0.92, 21.359], [2.329, 8.182, 17.547], [0.021, 7.165, 16.742], [6.805, 2.734, 23.254], [9.436, 6.027, 22.783], [3.961, 0.922, 21.41], [4.162, 6.009, 23.294], [1.192, 8.541, 15.85], [2.836, 1.117, 23.056], [10.201, 1.666, 16.684], [5.495, 2.433, 19.693], [9.597, 4.801, 15.462], [4.564, 0.968, 13.576], [2.427, 0.795, 17.67], [8.017, 10.386, 15.381], [4.224, 5.125, 15.364]]}, "structure_after_r2SCAN": {"cell_angstrom": [10.5, 10.5, 29.0], "elements": "O O O Si O O O Si Si Si O O O O Si O O O O O O O O O O Si Si O O O Si Si O Si O O Si O O O Si Si Si O Si O O Si O O O O O O O O Si O Si O O Si Si O Si O Si Si O Si O O O Hf O O Hf O O Hf O O O Hf O O Hf Hf Hf O O Hf Hf O O O Hf Hf O O O O O O O Hf O Hf Hf Hf O O O O O O O Hf O O Hf O O Hf O Hf O O O Hf Hf O Hf O O O O O O O O Hf Hf O O Cs Cs O Cs Cs", "tags": "100111011010110110000010100110101110001000001010011100100010110000110111221221111112122221112211212222122111121212221111221121111111212112222121111111", "positions_angstrom": [[8.316, 10.28, 12.124], [8.244, 7.063, 5.337], [1.873, 1.411, 7.156], [2.145, 4.608, 10.997], [1.831, 6.995, 14.487], [2.357, 6.019, 10.22], [1.326, 9.439, 7.425], [7.051, 6.353, 10.867], [10.183, 2.876, 9.764], [7.905, 9.722, 8.632], [7.643, 2.39, 12.189], [9.821, 8.393, 6.615], [8.025, 7.598, 11.355], [1.972, 5.238, 12.504], [4.308, 3.884, 6.545], [1.588, 0.031, 12.164], [5.43, 3.527, 13.04], [9.495, 9.501, 8.962], [7.973, 9.884, 5.421], [5.726, 4.216, 5.822], [7.394, 2.097, 5.689], [3.8, 10.243, 7.65], [9.953, 1.338, 13.232], [7.485, 3.846, 7.738], [7.377, 5.988, 9.343], [7.238, 3.66, 6.126], [0.405, 1.994, 6.905], [1.004, 3.569, 10.456], [7.214, 5.031, 11.768], [1.698, 5.361, 7.892], [4.851, 7.975, 11.977], [2.68, 9.256, 8.273], [5.893, 3.212, 10.308], [2.251, 9.303, 11.365], [9.632, 1.678, 10.682], [7.784, 0.582, 7.751], [1.443, 4.853, 6.361], [3.001, 4.612, 5.851], [3.515, 3.833, 10.734], [8.394, 4.509, 5.347], [8.338, 4.94, 8.596], [3.43, 1.327, 7.546], [1.965, 6.646, 8.831], [0.536, 7.417, 8.888], [7.419, 9.108, 11.487], [4.382, 4.26, 8.149], [9.21, 4.163, 9.686], [0.031, 8.687, 8.018], [7.431, 8.528, 7.594], [2.145, 9.605, 9.782], [3.876, 9.177, 11.508], [6.132, 8.881, 12.499], [0.649, 3.451, 6.268], [0.347, 5.81, 5.558], [7.034, 9.66, 9.991], [4.195, 2.248, 6.458], [9.213, 5.822, 5.873], [9.158, 5.789, 7.5], [6.461, 3.547, 11.872], [9.852, 1.128, 6.025], [3.96, 7.057, 12.974], [0.855, 0.514, 13.566], [8.248, 0.815, 6.198], [3.086, 7.684, 8.212], [8.273, 8.459, 6.178], [10.147, 2.132, 8.301], [2.304, 6.799, 12.99], [4.459, 3.317, 9.529], [3.798, 1.894, 9.018], [8.854, 1.337, 12.046], [1.662, 7.911, 11.962], [5.528, 6.971, 10.897], [9.714, 0.793, 21.523], [5.791, 9.63, 22.223], [7.602, 9.225, 17.984], [4.517, 2.487, 23.421], [5.99, 5.95, 21.911], [5.274, 7.767, 17.9], [10.086, 7.53, 21.08], [5.081, 4.034, 19.378], [3.887, 9.397, 19.458], [3.462, 5.116, 18.543], [0.569, 9.794, 14.574], [3.41, 7.513, 23.167], [8.814, 6.669, 18.597], [1.622, 4.163, 21.728], [5.884, 2.417, 21.881], [8.344, 0.75, 23.059], [0.953, 6.159, 21.711], [10.822, 9.426, 17.435], [5.646, 0.404, 17.558], [10.556, 7.772, 18.721], [3.17, 4.166, 23.03], [3.971, 9.468, 23.616], [9.489, 3.744, 21.204], [1.697, 6.74, 19.797], [0.552, 2.361, 21.988], [2.942, 0.682, 19.864], [6.59, 7.898, 22.712], [7.439, 5.738, 23.408], [4.376, 4.07, 21.385], [6.905, 4.136, 21.504], [3.033, 9.916, 15.74], [9.304, 9.271, 23.021], [1.716, 8.108, 22.258], [1.862, 3.773, 18.672], [8.523, 1.359, 18.721], [4.182, 9.58, 17.416], [8.622, 4.82, 19.536], [8.565, 7.372, 22.582], [5.437, 6.065, 19.841], [9.713, 2.42, 23.54], [9.542, 9.41, 19.707], [2.039, 2.496, 23.593], [2.141, 5.922, 23.472], [1.694, 0.504, 22.052], [1.378, 9.909, 19.79], [7.028, 7.708, 18.996], [1.821, 1.626, 14.231], [1.038, 1.996, 19.785], [10.802, 9.6, 21.459], [4.444, 7.54, 21.509], [3.422, 2.692, 19.425], [10.316, 0.556, 18.699], [6.728, -0.193, 23.798], [6.909, 0.373, 19.138], [7.782, 6.476, 20.85], [10.442, 4.454, 18.747], [7.001, 4.348, 18.559], [3.708, 7.177, 19.248], [1.893, 1.323, 16.239], [2.201, 3.215, 16.817], [8.476, 4.064, 22.906], [6.499, 9.118, 20.308], [7.007, 0.689, 21.494], [2.788, 7.922, 17.499], [0.365, 6.987, 16.889], [7.238, 2.503, 23.389], [9.869, 5.796, 22.918], [4.394, 0.691, 21.545], [4.595, 5.778, 23.43], [1.436, 8.394, 16.001], [3.27, 0.886, 23.191], [10.603, 1.451, 16.87], [5.901, 2.188, 19.815], [10.072, 4.58, 15.589], [4.629, 0.935, 13.502], [2.842, 0.655, 17.889], [8.23, 10.476, 15.58], [4.354, 5.05, 15.424]]}, "run_times": ["melt and quench of 2 cells with the learned potential PET-MAD, 64 runs (150 atoms): 2,106 to 4,467 s each on 4 vCPUs (AMD EPYC, Intel Xeon).", "r²SCAN relaxation, 127 runs (150 atoms): 109 to 1,030 s each on 16 vCPUs (AMD EPYC, Intel Xeon).", "HSE06 single point, 4 runs (150 atoms): 405 to 669 s each on 16 vCPUs (AMD EPYC, Intel Xeon)."]}